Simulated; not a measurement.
{"formula": "La6PdIn3", "space_group": "P2_1/m", "property": "electric field gradients and quadrupole couplings", "method": {"name": "r²SCAN", "program": "our DFT code", "known_error": "In our tests on 74 crystals, 83 quadrupole couplings of various elements lay typically 10% from the measured ones, and within 25% four times in five, though small ones can be far off."}, "notes": ["The gradients are for atoms at rest. Vzz is the tensor's principal value of largest size. A coupling is the size of eQVzz/h, for the isotope's tabulated quadrupole moment Q (Stone, IAEA, INDC(NDS)-0833, 2021). A site's number counts its element's sites in the structure's order.", "Spin–orbit coupling is left out, which can move the gradients at and beside In. In our tests it moved some heavy elements' by next to nothing, and Bi's in Bi₂Se₃ by over half.", "The gradient at Pd is what is left of large parts that cancel. In our repeats of gradients over 0.3 × 10²¹ V/m² that passed our other checks, our DFT code's and VASP's sizes differed by over a quarter at 3 of 36 sites of Pd and 12 of 55 of Pt."], "caution": "Some of these results are doubtful; see the notes after them.", "values": {"sites": {"La1": {"Vzz_1e21_V_per_m2": -9.26, "asymmetry": 0.05, "isotope": "139La", "quadrupole_coupling_size_MHz": 46.1, "highest_NQR_line_MHz": 9.88}, "La2": {"Vzz_1e21_V_per_m2": 4.89, "asymmetry": 0.69, "isotope": "139La", "quadrupole_coupling_size_MHz": 24.4, "highest_NQR_line_MHz": 4.96}, "La3": {"Vzz_1e21_V_per_m2": -4.34, "asymmetry": 0.44, "isotope": "139La", "quadrupole_coupling_size_MHz": 21.6, "highest_NQR_line_MHz": 4.54}, "La4": {"Vzz_1e21_V_per_m2": -7.24, "asymmetry": 0.33, "isotope": "139La", "quadrupole_coupling_size_MHz": 36.1, "highest_NQR_line_MHz": 7.65}, "La5": {"Vzz_1e21_V_per_m2": 2.61, "asymmetry": 0.89, "isotope": "139La", "quadrupole_coupling_size_MHz": 13.0, "highest_NQR_line_MHz": 2.55}, "La6": {"Vzz_1e21_V_per_m2": 9.0, "asymmetry": 0.52, "isotope": "139La", "quadrupole_coupling_size_MHz": 44.8, "highest_NQR_line_MHz": 9.34}, "Pd": {"Vzz_1e21_V_per_m2": 3.77, "asymmetry": 0.44, "isotope": "105Pd", "quadrupole_coupling_size_MHz": 60.2, "highest_NQR_line_MHz": 17.4}, "In1": {"Vzz_1e21_V_per_m2": -6.79, "asymmetry": 0.51, "Vzz_axis": "at 21° to its shortest bond (to La)", "isotope": "115In", "quadrupole_coupling_size_MHz": 127, "highest_NQR_line_MHz": 20.7}, "In2": {"Vzz_1e21_V_per_m2": -7.19, "asymmetry": 0.14, "Vzz_axis": "along b", "isotope": "115In", "quadrupole_coupling_size_MHz": 134, "highest_NQR_line_MHz": 22.3}, "In3": {"Vzz_1e21_V_per_m2": -7.63, "asymmetry": 0.21, "Vzz_axis": "at 56° to its shortest bond (to La)", "isotope": "115In", "quadrupole_coupling_size_MHz": 142, "highest_NQR_line_MHz": 23.7}}}, "structure": {"cell": {"a": 9.931, "b": 5.336, "c": 12.028, "beta": 106.31}, "sites": [["La", "2e", 0.0265, 0.25, 0.4141], ["La", "2e", 0.2697, 0.25, 0.0111], ["La", "2e", 0.3784, 0.25, 0.3593], ["La", "2e", 0.4141, 0.25, 0.6317], ["La", "2e", 0.6264, 0.25, 0.1537], ["La", "2e", 0.8402, 0.25, 0.8237], ["Pd", "2e", 0.5622, 0.25, 0.8872], ["In", "2e", 0.1313, 0.25, 0.7298], ["In", "2e", 0.7303, 0.25, 0.5222], ["In", "2e", 0.9596, 0.25, 0.121]], "relaxed_in": "r²SCAN", "starting_structure": "a calculated one from the Alexandria database"}, "ground_state": {"method": "r²SCAN", "program": "our DFT code", "energy_above_hull_meV_per_atom": 69, "magnetic_order": "none"}, "notes_on_the_results": {"notes": ["By Löwdin's projections, In1's p orbital along the axis of Vzz holds 0.79 electrons, and the two across it 0.71 each on average; In2's p orbital along the axis of Vzz holds 0.79 electrons, and the two across it 0.76 each on average; In3's p orbital along the axis of Vzz holds 0.83 electrons, and the two across it 0.69 each on average. These counts move charge from anions to cations, so they compare only between sites with like neighbours, and to about 0.03 electron. In our tests an imbalance of under 0.2 electron followed the gradient poorly.", "At La1, La2, La3, La4, La5, La6 and Pd, a coarser mesh of k-points may change the gradient by up to a quarter, or by 0.04 × 10²¹ V/m² where it is small.", "Where the asymmetry is near 1, Vzz's sign and axis say little."]}, "run_times": {"this_property": ["Our DFT code, r²SCAN single point with electric field gradients, 2 runs (20 atoms): 15 s (144 k-points) and 2.1 min (320 k-points) on 16 vCPUs.", "Our DFT code, r²SCAN single point (20 atoms, 144 k-points): 89 s on 16 vCPUs (Intel Xeon).", "Together these used 62 vCPU-minutes."]}}